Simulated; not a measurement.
{"formula": "Li2O2", "space_group": "P-6m2", "property": "electronic permittivity and Born charges", "method": {"name": "HSE06 perturbation theory, with the ions held, on the structure from r²SCAN", "program": "dft", "known_error": "In our tests of HSE06 on 19 crystals without moments, the electronic permittivity was typically 2% from the measured one, and at worst 35% too low."}, "notes": ["The indices and the reflectance, at normal incidence, hold well below the gap and above the vibrations, and the polarisability is by Clausius and Mossotti's relation. A single permittivity is a mean over directions, and the single index and the reflectance follow from the mean electronic permittivity. The principal indices are listed lowest first, and the birefringence is their spread.", "Tensors have x along a and y in the plane of a and b, and a Born tensor is that of the atom at its site's listed position, with a row for each direction of the field. An element's sites are numbered in the structure's order.", "The structure's stability wasn't tested in HSE06.", "The remaining notes are on the crystal's structure and ground state.", "The gap in r²SCAN is typically 20 to 30% too narrow, by our tests."], "caution": "The crystal's structure or ground state is in some doubt; see the notes after the results.", "values": {"electronic_permittivity": 2.67, "refractive_index": 1.63, "principal_refractive_indices": [1.535, 1.535, 1.819], "birefringence": 0.285, "reflectance_below_the_gap": 0.058, "electronic_polarisability_Å3_per_formula_unit": 2.79, "electronic_permittivity_tensor": [[2.35, 0, 0], [0, 2.35, 0], [0, 0, 3.31]], "born_charges_e": [{"site": "Li1", "mean": 0.91, "tensor": [[1.08, 0, 0], [0, 1.08, 0], [0, 0, 0.58]]}, {"site": "Li2", "mean": 1.16, "tensor": [[1.05, 0, 0], [0, 1.05, 0], [0, 0, 1.39]]}, {"site": "O", "mean": -1.04, "tensor": [[-1.07, 0, 0], [0, -1.07, 0], [0, 0, -0.98]]}]}, "structure": {"cell": {"a": 3.096, "c": 3.94}, "sites": [["Li", "1a", 0, 0, 0], ["Li", "1d", "1/3", "2/3", 0.5], ["O", "2i", "2/3", "1/3", 0.1934]], "relaxed_in": "r²SCAN", "starting_structure": "a calculated one from the Alexandria database"}, "ground_state": {"method": "r²SCAN", "program": "dft", "energy_above_hull_meV_per_atom": 31, "magnetic_order": "none"}, "notes_on_the_results": {"notes": ["The remaining notes are on the crystal's structure and ground state.", "The crystal lies 31 meV per atom above another structure of this formula, one from the Materials Project in space group P6_3/mmc."]}, "run_times": {"this_property": ["HSE06 single point (4 atoms, 180 k-points): 4 s on 16 vCPUs (AMD EPYC).", "HSE06 DFPT permittivity and Born charges with their ground state (4 atoms, 180 k-points, 6×6×6 k-mesh for the field's response in a reduced basis, 48-point k-mesh for the exact exchange in that response): 40 s on 16 vCPUs (AMD EPYC).", "Together these used 12 vCPU-minutes."]}}